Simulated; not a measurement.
{"formula": "LuNbO4", "space_group": "I4_1/a", "property": "point defect", "of": {"defect": "Zr on Lu's site"}, "method": {"name": "HSE06 supercell at one k-point, with the atoms held where r²SCAN left them after a search in PBEsol, and corrected for its size", "program": "VASP 6.6.1, with our DFT code for the band gap and the permittivities, and pydefect 0.10.1 for the correction"}, "notes": ["Charges from +1 to −1 were calculated, in a supercell of 60 atoms whose images lie 9.8 Å apart. There, at one mean-value k-point, away from Γ, VASP relaxed ten defect structures with PBEsol, and then, with r²SCAN, the best at each charge that the defect held. A relaxation stops, often at its first step in the second functional, once it is predicted to gain under 4 meV more in the first or 8 meV in the second, and that gain is counted. One that runs out of steps may have up to 50 meV left. The size correction (after Kumagai and Oba) uses a static permittivity of 15 to 23 by axis.", "Only the nearest neighbours are listed, so longer bonds may be left out.", "In such a compound of Nb, HSE06's gap may be too wide as well as too narrow, and the levels' depths err with it.", "The remaining notes are on the crystal's structure and ground state.", "In a wide-gap oxide of Ti, V, Nb, Ta, Mo or W, the gap in r²SCAN is typically 0 to 15% below the measured edge of absorption, by our tests."], "caution": "Some of these results are doubtful; see the notes after them.", "structure": {"origin_choice": 2, "cell": {"a": 5.134, "c": 10.816}, "sites": [["Lu", "4a", 0, 0.25, 0.125], ["Nb", "4b", 0, 0.25, 0.625], ["O", "16f", 0.1828, 0.0024, 0.2845]], "relaxed_in": "r²SCAN", "starting_structure": "a guess, made by putting other elements into another crystal's structure, and relaxing or resizing it with learned potentials"}, "values": {"host_band_gap_eV": 5.35, "stable_charges": [1, 0], "further_charges_may_be_stable": true, "transition_levels": [{"charges": "+1/0", "above_valence_band_eV": 4.46, "below_conduction_band_eV": 0.89}]}, "ground_state": {"method": "r²SCAN", "program": "our DFT code", "energy_above_hull_meV_per_atom": 0, "magnetic_order": "none"}, "notes_on_the_results": {"notes": ["VASP then ran HSE06 on two of the defect's structures and on the perfect cell, with the atoms held. Those are the states that were stable in r²SCAN or might become so, with any other spin that lay lowest in PBEsol but that neither of the two could hold, and the hybrid hasn't tested any other charge. The valence-band top is the perfect cell's highest level, moved by r²SCAN's step from its k-point to the true top, and the gap of 5.4 eV is HSE06's by our DFT code.", "As the Fermi level rises through the gap, the defect's charge goes from +1 to 0. (+1/0) lies 4.46 eV above the valence-band top and 0.89 eV below the conduction-band bottom. No negative state was found to be stable in the gap (but no starting structure put a second electron into the first one's distortion).", "Counting from the valence-band top, the study from r²SCAN's energies, in the same gap, has (+1/0) at 4.38 eV. That study's energy at a charge of 0 isn't plain r²SCAN's, whose self-interaction tends to spread a carrier. The trapped electron's energy is taken from its orbital, as calculated in the same structure without that carrier.", "At a charge of +1, it has 8 O at 2.16 to 2.28 Å, where Lu had 8 O at 2.29 to 2.34 Å. At a charge of 0, with one unpaired electron and 90% of the atoms' spin on one Nb, it has 8 O at 2.15 to 2.32 Å, where Lu had 8 O at 2.29 to 2.34 Å.", "With self-interaction taken out, the study in r²SCAN traps an electron 0.97 eV from the conduction-band bottom, at a charge of 0. Methods can differ by half an eV or more on such a carrier, even on one structure.", "Where Zr has a partly filled d or f shell, its levels are less sure, since its structures and spins come from semilocal functionals, and a hybrid too can misplace such a shell. At a charge of −1 the extra electrons spread widely from each of the search's usual starting structures that settled in PBEsol, whose conduction band lies too low. So four distorted starting structures were relaxed again at a k-point where that band lies 0.16 eV higher. None gave a settled structure with those electrons localised in the gap. A DX centre isn't ruled out.", "Another form of this crystal is 2 meV per atom lower, so this one may be unstable to a distortion that this supercell can't hold."], "on_the_method": {"known_error": "Twenty donors' levels were 0.13 eV from measured ones on average, but the eight deeper than 0.1 eV were 0.3 off and the worst 1.2."}}, "run_times": {"this_property": ["Our DFT code, r²SCAN single point (12 atoms, 75 k-points): 7 s on 4 vCPUs (AMD EPYC).", "Our DFT code, HSE06 single point with band energies (12 atoms, 32 k-points, bands at 2 k-points): 26 s on 16 vCPUs (AMD EPYC).", "Our DFT code, r²SCAN single point with band energies (12 atoms, 128 k-points, bands at 4 k-points): 8 s on 4 vCPUs (AMD EPYC).", "Our DFT code, r²SCAN DFPT Γ-point phonons, permittivity and Born charges with their ground state (12 atoms, 75 k-points, further k-points of its own for the field's response): 24 s on 16 vCPUs (AMD EPYC).", "pydefect, finite-size charge corrections, 15 runs: 2 to 3 s each on 4 vCPUs (AMD EPYC), summing to 40 s.", "Its runs, timed or not, include those on the perfect crystal, and the semilocal search for the defect's structures."]}}